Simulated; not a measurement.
{"formula": "Cd3As2", "space_group": "I4_1/acd", "property": "relaxed structure and ground state", "method": {"name": "PBEsol", "program": "VASP 6.6.1", "in_general": "The crystal is relaxed with density functional theory in VASP, a plane-wave PAW code, using PBEsol, a GGA functional, with spin. DFT starts from a learned potential's guess (PET-MAD or PET-OMat) where that lies near the starting structure, and from the starting structure too where the guess goes far. A few collinear magnetic orders are tried wherever a moment survives, and the relaxation keeps the starting symmetry unless such an order lowers it. All this is at 0 K, for perfectly ordered crystals, without zero-point energy, spin–orbit coupling, a Hubbard U or long-range dispersion forces. VASP gives the energies, forces and stresses, and our own optimiser moves the atoms and the cell, with the stress corrected for the finite cutoff."}, "values": {"volume_Å3_per_atom": 25.24, "density_g_per_cm3": 6.41, "formation_energy_eV_per_atom": -0.049, "band_gap_eV": 0.0, "magnetic_order": "none"}, "structure": {"origin_choice": 2, "cell": {"a": 12.602, "c": 25.43}, "sites": [["Cd", "32g", 0.1104, 0.1344, 0.3231], ["Cd", "32g", 0.118, 0.1079, 0.0623], ["Cd", "32g", 0.1186, 0.1135, 0.6984], ["As", "16d", 0, 0.25, 0.2536], ["As", "16e", 0.2393, 0, 0.25], ["As", "32g", 0.0093, 0.0063, 0.627]], "relaxed_in": "PBEsol", "starting_structure": "a measured one from the Crystallography Open Database", "before_relaxation": {"space_group": "I4_1/acd", "origin_choice": 2, "cell": {"a": 12.633, "c": 25.427}, "sites": [["Cd", "32g", 0.1078, 0.1383, 0.3225], ["Cd", "32g", 0.1188, 0.1061, 0.0625], ["Cd", "32g", 0.1196, 0.1105, 0.6975], ["As", "16d", 0, 0.25, 0.2507], ["As", "16e", 0.2392, 0, 0.25], ["As", "32g", 0.0079, 0.004, 0.6268]]}}, "measured": ["Measured at 100 K: a = 12.633 Å and c = 25.427 Å (Ali et al., Inorganic Chemistry, 2014; COD 4337945). The relaxed volume is 0.5% smaller. In the measured cell, the relaxed fractional coordinates put every atom within 0.08 Å of its measured place."], "notes_on_the_results": {"notes": ["Relaxed Cd₃As₂: space group I4_1/acd, 80 atoms in the primitive cell, 25.24 Å³ per atom, 6.41 g/cm³", "Neighbours: Cd1 has 4 As at 2.65 to 2.99 Å and 3 Cd (1 at 3.39 and 2 at 3.47 Å) [CdAs₄ tetrahedron, uneven bonds, angles 100 to 119°]. Cd2 has 4 As at 2.60 to 2.92 Å and 5 Cd at 3.22 to 3.47 Å [CdAs₄ tetrahedron, uneven bonds, angles 100 to 123°]. Cd3 has 4 As at 2.64 to 2.96 Å and 2 Cd at 3.23 and 3.30 Å [CdAs₄ tetrahedron, uneven bonds, angles 96 to 118°]. As1 has 6 Cd (4 at 2.68 and 2 at 2.87 Å). As2 has 6 Cd (2 at 2.60, 2 at 2.64 and 2 at 2.99 Å). As3 has 6 Cd at 2.63 to 2.96 Å.", "Formation energy: −0.049 eV per atom, from hcp Cd (space group P6_3/mmc) and grey As (space group R-3m).", "Magnetism: no moments. No lower state came from starting with parallel spins.", "Band gap (PBEsol): none, or under 0.05 eV, as the valence and conduction bands touch or nearly do. The density of states at the Fermi level, averaged over about 0.1 eV, is under 0.02 per eV per atom."]}, "run_times": {"this_calculation": ["The learned potential PET-MAD, first guess at the structure, which DFT may not use (80 atoms): 16 s on 4 vCPUs (AMD EPYC).", "VASP, PBEsol single point, 4 runs (80 atoms): from 25 min (16 k-points, light settings) to 69 min (32 k-points) on 32 vCPUs, summing to 2.8 h.", "The learned potential PET-OMat, finite-difference Hessian to precondition DFT's relaxation (80 atoms): 14 s on 4 vCPUs (AMD EPYC).", "VASP, PBEsol relaxation (80 atoms, 16 k-points, 4 steps): 1.9 h on 32 vCPUs (AMD EPYC).", "VASP, PBEsol single point with band energies (80 atoms, 32 k-points, bands at 34 k-points): 3.1 h on 32 vCPUs (AMD EPYC).", "Together these used 252 vCPU-hours."]}}